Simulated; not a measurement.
{"step": "Al(CH3)2* → Al(CH3)* + CH3*", "covered_by": "C*, 9 in the cell, or 8.9 a nm²", "face": "RhAl(110)", "about": "Part of a network of reactions for the thermal atomic layer deposition of RhAl on itself. The slab was cut from the crystal at rev-vdW-DF2's lattice (a = 2.990 Å), and is 6.4 Å thick, with its lowest 50% of atoms held and Al and Rh outermost. In rev-vdW-DF2 it had the lowest surface energy of 8 endings of 5 low-index faces that aren't polar, each in its smallest cell, at chemical potentials midway between those of the film's equilibria with its two neighbouring solids. In rev-vdW-DF2's tests of this slab with Cl, CO and an adatom, a finer k-mesh than the energies' moved an energy of adsorption by up to 0.04 eV (2.3%), a wider cell (where the site was the same) by 0.009 eV (0.5%), and more held layers by 0.06 eV (3.7%), where the percentages are of those energies' mean size.", "method": "Plane-wave PAW DFT in our DFT code. rev-vdW-DF2 made the structures and vibrations, from starts that learned potentials proposed, and r²SCAN+rVV10, optB88-vdW and RPBE are single points on those structures. optB88-vdW is close kin to rev-vdW-DF2, so their agreement shows little. RPBE has no dispersion, so it binds large fragments too weakly, to the slab and to each other. A star marks what is adsorbed. Energies are electronic, with no zero-point energy unless they say so. PET-MAD ran with D3 dispersion. The slab is Al32Rh32, with its lowest 32 atoms held, in a cell of 1.01 nm² by 25 Å, with a dipole correction. Its k-mesh is 2×2 shifted for structures and 3×3 for energies, which are extrapolated from a Gaussian smearing of 0.2 eV. Each energy had a search for lower electronic states. rev-vdW-DF2's also tested for a magnet, and the other methods have spin only where it found one. In a bond or a structure the slab's atoms are marked (s) and the layer's (l), and z is from the slab's highest atom under the layer alone. Atoms count as bonded within 1.22 times the sum of their covalent radii plus 0.1 Å, and hollows of different stacking aren't told apart. Wavenumbers are with the slab held still, so by the reduced mass the stretch of a bond to one of its atoms is too low, by up to about half where that atom is much the lighter. The layer is held still too, so the stretch of a heavy atom's bond to one of its light atoms can be several times too low. The layer's copies are spectators, and whatever the equation names is added to them. Every structure has that same count, which stay whole on the slab but are arranged anew, and its energy is taken against the layer alone, as its own search arranged it, which needn't be the lowest way. What is added can squeeze the spectators into the rest of a small cell, which can cost more than on a wide face at this coverage. Only a metal atom that is added, bare or in a complex, may bond to spectators, and not if one of its ligands is their like. Any other bond to one counts as another species, and so as another step. Whether such a layer would form, or last at a process's temperature, isn't tested here. Each reactant and product is at its lowest found, in a cell of its own with the whole layer.", "the_layer_alone_in_rev-vdW-DF2": {"copies_by_their_bonds": {"C to 2 Al and 2 Rh": 6, "C to 1 Al and 2 Rh": 2, "C to 2 Al and 3 Rh": 1}, "it_rebuilds_the_face": "It moves atoms of the slab by up to about 1.8 Å."}, "search": "The learned potential PET-MAD began 18 scans and 40 guesses with the bonds half made, tried tops in 80 further arrangements of the spectators, and refined the lowest. Another search began from a low pose of Al(CH3)2* that DFT had relaxed. DFT tried only the lowest few paths, and a lower one may exist. Moves between sites, of the spectators too, are taken to be faster than the step.", "known_errors": ["Against 15 barriers of small molecules on Ru, Rh, Ir and NiAl, derived from measurements (three are those of functionals that match molecular beams, one of them RPBE), the mean absolute error was 0.41 eV (46% of the mean size) in rev-vdW-DF2, 0.50 (55%) in r²SCAN+rVV10, 0.35 (39%) in optB88-vdW and 0.16 (18%) in RPBE. On average rev-vdW-DF2 put the 7 from the gas 0.56 eV (77%) too low, the 5 splittings on the surface 0.29 eV (31%) too low and the 3 recombinations 0.28 eV (22%) too high. In rev-vdW-DF2, 29 differences between them of over 0.2 eV (0.87 on average) were 58% off, and 86% had the right sign. So rev-vdW-DF2 missed our pass mark (0.2 eV and 25%, with differences under 50% off and 85% right in sign). RPBE met it. Trends between faces are barely tested. No measured case had a halogen, a precursor or a large ligand, or was on Mo or a silicide.", "In all 26 whole reactions that were checked against tabulated enthalpies (of metal halides, carbonyls and RuO₄), all four methods put the way from the gaseous precursor to the film too far uphill, by a mean 1.6 to 1.9 eV a molecule (47% to 57% of the mean size). Their spread doesn't show this error, and how it's shared among the steps is unknown.", "That check is of clean faces. Among spectators only two values were checked, water's binding among O on Ru and CO's barrier to burning among O on Rh (with 0.44 of a layer, against the measured 0.5), and the mean absolute error was 0.18 eV (20% of the mean size) in rev-vdW-DF2, 0.33 (37%) in r²SCAN+rVV10, 0.18 (21%) in optB88-vdW and 0.27 (30%) in RPBE. These are too few for a pass.", "A lower arrangement may exist. A fragment that is no step's reactant has seldom had such a start.", "Of 161 random states and tops on covered faces, a search twice as long from another seed found one lower by over 0.1 eV for 29 (18%), by 1.12 eV at most, and only a higher one for 25. It found one for 1 of the 2 that had none.", "In 14 random cases with no spin in the narrower cells, VASP's r²SCAN+rVV10 gave the saddles' heights over their two ends within 0.008 eV of this program's on average (1.0% of their mean size), and 0.04 eV at worst."], "outcome": "On the lowest proposed path DFT found no saddle, and its products relaxed straight back to the reactants. The path may rise further, so the barrier is a lower bound for it. The top is no stationary point: DFT relaxed it with its reacting coordinates held where PET-MAD's path was highest, and with springs on any other bond within the adsorbate that was about to part.", "top_above_the_reactants_eV": {"covered": {"rev-vdW-DF2": 0.36, "r²SCAN+rVV10": 0.48, "optB88-vdW": 0.28, "RPBE": 0.21, "range": "0.27 eV, 81% of their mean size (0.20 eV without RPBE)"}, "clean": {"r²SCAN+rVV10": 0.29, "optB88-vdW": 0.2}}, "top_above_the_products_eV": {"covered": {"rev-vdW-DF2": 0.83, "r²SCAN+rVV10": 0.91, "optB88-vdW": 0.82, "RPBE": 0.9, "range": "0.09 eV, 10% of their mean size (0.09 eV without RPBE)"}, "clean": {"r²SCAN+rVV10": 0.64, "optB88-vdW": 0.45, "RPBE": 0.49}}, "reaction_energy_eV": {"covered": {"rev-vdW-DF2": -0.47, "r²SCAN+rVV10": -0.43, "optB88-vdW": -0.53, "RPBE": -0.69, "range": "0.26 eV, 49% of their mean size (0.10 eV without RPBE)", "signs": "agree"}, "clean": {"rev-vdW-DF2": -0.3, "r²SCAN+rVV10": -0.35, "optB88-vdW": -0.25, "RPBE": -0.24}}, "rates": {"about": "By transition-state theory, at kT/h over the highest in free energy of the top and the two sides, with no tunnelling, diffusion or count of equivalent paths. Where two fragments meet, a constant is per site, and is to be multiplied by both coverages. The adsorbate's atoms vibrate harmonically on a rigid slab, with imaginary modes and those under 50 cm⁻¹ raised to that, which understates the entropy of what is loosely bound. They leave out the layer's own vibrations and the entropy of its arrangements.", "°C": [200, 300, 400], "forward": {"rev-vdW-DF2_zero_point_change_to_the_top_eV": -0.01, "rev-vdW-DF2_prefactor_over_the_top_at_300_°C_per_s": "3.0e+13", "log10_rate_constant_per_s": {"rev-vdW-DF2": [9.7, 10.4, 10.9], "r²SCAN+rVV10": [8.4, 9.3, 10.0], "optB88-vdW": [10.5, 11.1, 11.5], "RPBE": [11.4, 11.8, 12.1], "range": [3.0, 2.5, 2.1], "range_without_RPBE": [2.1, 1.8, 1.5]}}, "backward": {"rev-vdW-DF2_zero_point_change_to_the_top_eV": -0.01, "rev-vdW-DF2_prefactor_over_the_top_at_300_°C_per_s": "4.4e+12", "log10_rate_constant_per_s": {"rev-vdW-DF2": [4.0, 5.5, 6.6], "r²SCAN+rVV10": [3.0, 4.7, 5.9], "optB88-vdW": [4.0, 5.6, 6.6], "RPBE": [3.2, 4.9, 6.0], "range": [1.0, 0.9, 0.7], "range_without_RPBE": [1.0, 0.9, 0.7]}}}, "in_rev-vdW-DF2": {"apart": {"Al(CH3)2*": "Al to 2 Al and 2 Rh; C to 1 Al; Al to a spectator's C", "Al(CH3)*": "Al to 1 Al and 2 Rh; Al to a spectator's C (×2)", "CH3*": "C to 1 Al"}, "along_the_path": {"before": {"eV_against_the_top_on_the_structures_mesh": -0.34, "parting_Al1–C6_Å": 2.3, "bonded": "Al to 2 Al and 2 Rh; C to 1 Al; Al to a spectator's C"}, "top": {"eV_against_the_top_on_the_structures_mesh": 0.0, "parting_Al1–C6_Å": 3.87, "bonded": "Al to 1 Al and 2 Rh; C to 1 Al; Al to a spectator's C"}}, "at_the_top": {"bonds_to_the_slab_Å": {"Al1–Rh(s)": [2.5, 2.99], "Al1–Al(s)": [2.92], "C6–Al(s)": [2.0]}, "own_bonds_Å": {"Al1–C2": 1.95, "C2–H3": 1.1, "C2–H4": 1.1, "C2–H5": 1.1, "C6–H7": 1.1, "C6–H8": 1.1, "C6–H9": 1.1}, "bader_charge_e": 0.73, "bader_charges_e": {"Al1": 2.09, "C2": -0.73, "H3": 0.02, "H4": 0.01, "H5": 0.01, "C6": -0.68, "H7": -0.0, "H8": 0.0, "H9": 0.01}, "work_function_eV": {"the_layer_alone": 4.81, "with_it": 4.61}, "wavenumbers_cm-1": "42 49 76 91 95 127 139 223 344 460 631 641 654 659 678 1144 1167 1389 1392 1398 1403 2931 2942 3015 3016 3021 3036", "to_the_nearest_spectators_Å": ["Al1–C(l) 1.88", "C6–C(l) 3.20", "Al1–C(l) 3.31"], "structure_Å": "Al1 0.00 0.00 1.02; C2 0.25 0.60 2.86; H3 -0.09 1.63 3.00; H4 -0.30 -0.05 3.56; H5 1.32 0.55 3.13; C6 -3.51 1.32 1.97; H7 -3.48 0.47 2.66; H8 -2.81 2.09 2.33; H9 -4.53 1.74 1.96; Al(s) 1.15 -1.11 -1.43; Rh(s) -1.64 -0.88 -1.32; Rh(s) -0.24 1.39 -1.04; Al(s) -3.20 0.84 0.05; C(l) -0.05 -1.60 0.04; C(l) -4.92 -0.09 -0.54; C(l) 1.14 2.76 -0.42"}}, "doubts": ["Some of these results are doubtful; see the notes after them."], "notes_on_the_results": {"doubts": ["Al(CH3)2*, with the layer, moves an atom of the slab by about 1.93 Å, so it doesn't simply lie on the face as that was cut.", "Al(CH3)*, with the layer, moves an atom of the slab by about 2.05 Å, so it doesn't simply lie on the face as that was cut.", "CH3*, with the layer, moves an atom of the slab by about 2.28 Å, so it doesn't simply lie on the face as that was cut.", "The top, with the layer, moves an atom of the slab by about 2.3 Å, so it doesn't simply lie on the face as that was cut.", "The layer itself may not last. In rev-vdW-DF2 a structure of it in which one of the slab's atoms left its site lay 0.51 eV lower, and was set aside.", "Another path has a saddle in rev-vdW-DF2, at +1.69 eV from this top."]}, "run_times": ["a search for a fragment's layers with the learned potential PET-MAD (80 atoms): 2,221 s on 16 vCPUs (AMD EPYC).", "anneals by molecular dynamics, and relaxations with a learned potential, and not DFT (73 atoms): 136 s on one shared H100.", "relaxations with a learned potential, and not DFT (73 atoms): 3 s on one shared H100.", "rev-vdW-DF2 relaxation of a slab in our DFT code, 5 runs (73 atoms): 80 to 141 s each on 16 vCPUs (AMD EPYC, Intel Xeon).", "rev-vdW-DF2 single point on a slab in our DFT code, with a search for lower electronic states, 6 runs (73 to 82 atoms): 18 to 425 s each on 16 vCPUs (AMD EPYC, Intel Xeon).", "a search for a fragment's poses with the learned potential PET-MAD (73 atoms): 666 s on 16 vCPUs (Intel Xeon).", "a search for a step's saddles with the learned potential PET-MAD, 3 runs (73 to 82 atoms): 592 to 1,670 s each on 16 vCPUs (Intel Xeon).", "a search for a fragment's poses among spectators with the learned potential PET-MAD (82 atoms): 819 s on 16 vCPUs (AMD EPYC).", "rev-vdW-DF2 search for a saddle and its ends in our DFT code, with the learned potential PET-MAD choosing the steps, 2 runs (82 atoms): 1,929 to 2,813 s each on 16 vCPUs (Intel Xeon).", "r²SCAN+rVV10 single point on a slab in our DFT code, with a search for lower electronic states, 3 runs (73 to 82 atoms): 106 to 211 s each on 16 vCPUs (AMD EPYC, Intel Xeon).", "optB88-vdW single point on a slab in our DFT code, with a search for lower electronic states, 3 runs (73 to 82 atoms): 35 to 57 s each on 16 vCPUs (AMD EPYC, Intel Xeon).", "RPBE single point on a slab in our DFT code, with a search for lower electronic states, 3 runs (73 to 82 atoms): 30 to 40 s each on 16 vCPUs (AMD EPYC, Intel Xeon).", "rev-vdW-DF2 force constants of an adsorbate by finite differences in our DFT code, 2 runs (82 atoms): 976 to 1,053 s each on 16 vCPUs (Intel Xeon)."]}